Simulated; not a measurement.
{"formula": "LiCa2C3H", "space_group": "P4/mbm", "property": "surface energy and band edges", "of": {"face": "(1 0 0)", "termination": "Ca, with C at 0.30 Å beneath it as cut"}, "method": {"name": "r²SCAN on a slab, with HSE06 for the band edges that are marked so", "program": "dft", "known_error": "In our tests on ten faces, ionisation energies were on average 0.4 eV off in HSE06 and 0.8 in r²SCAN, and up to 1.1 and 1.7 too low (MgO), and seven faces' affinities 0.3 and 0.4 eV off on average, and up to 0.9 and 1.2; the surface energy is untested."}, "notes": ["The band edges are the crystal's own, and leave out the face's states in the gap.", "The slab is bare and stoichiometric. A learned potential (PET-OMat) chose its cut and starting positions, from which r²SCAN relaxed it, with its middle held. A reconstruction may have been missed.", "The remaining notes are on the crystal's structure and ground state.", "The gap in r²SCAN is typically 20 to 30% too narrow, by our tests."], "caution": "Some of these results are doubtful; see the notes after them.", "structure": {"cell": {"a": 6.792, "c": 3.75}, "sites": [["Li", "2a", 0, 0, 0], ["Ca", "4h", 0.1815, 0.6815, 0.5], ["C", "2d", 0, 0.5, 0], ["C", "4g", 0.3624, 0.8624, 0], ["H", "2b", 0, 0, 0.5]], "relaxed_in": "r²SCAN", "starting_structure": "a measured one from the Crystallography Open Database", "slab": {"atoms": 42, "thickness_A": 20.4, "surface_cell": {"a": 3.75, "b": 6.79, "gamma": 90.0}}}, "values": {"surface_energy_J_per_m2": 1.42, "ionisation_energy_eV": 1.86, "electron_affinity_eV": 0.3, "ionisation_energy_hse06_eV": 2.03, "electron_affinity_hse06_eV": 0.03, "gap_at_face_eV": 0.91, "empty_surface_states_below_conduction_bottom_eV": 0.65, "tensile_surface_stress_averaged_over_directions_N_per_m": 0.7, "outer_atoms_move_out_from_slab_middle_A": {"Ca": 0.2}}, "ground_state": {"method": "r²SCAN", "program": "dft", "energy_above_hull_meV_per_atom": 0, "magnetic_order": "none"}, "notes_on_the_results": {"notes": ["Relaxing moves H atoms by up to 1.9 Å, so the values are of a face that has rearranged, and may no longer end as it was cut.", "The lowest of the face's empty states lies only 0.95 eV under the vacuum level, and so may reach well outside the face.", "The cut breaks 15.7 Ca–C (2.56 Å) and 7.9 Ca–H (2.49 Å) bonds per nm², besides 7.9 Li–C (2.63 Å) contacts, for the two new faces together."]}, "run_times": {"this_property": ["The learned potential PET-OMat, first guess at the structure, which DFT may not use (14 atoms): 10 s on 4 vCPUs (AMD EPYC).", "The learned potential PET-OMat, screening and relaxations of candidate slabs, 4 runs (at most 128 atoms): from 1.7 min (1 face) to 8.7 min (11 faces) on 16 vCPUs (AMD EPYC), summing to 17 min.", "r²SCAN single point, 14 runs: from 13 s (70 atoms, 4 k-points, cell with vacuum) to 2.5 min (98 atoms, 48 k-points, cell with vacuum) on 16 vCPUs, summing to 11 min.", "r²SCAN single point, 8 runs: from 7 s (14 atoms, 60 k-points) to 46 s (42 atoms, 10 k-points, cell with vacuum) on 4 vCPUs (AMD EPYC), summing to 2.9 min.", "r²SCAN relaxation in a fixed cell, 9 runs (cell with vacuum): from 11 s (28 atoms, 15 k-points, 11 steps) to 85 s (70 atoms, 6 k-points, 8 steps) on 16 vCPUs, summing to 6.3 min.", "r²SCAN single point with band energies, 4 runs (cell with vacuum): from 25 s (42 atoms, 18 k-points, bands at 26 k-points) to 96 s (70 atoms, 90 k-points, bands at 21 k-points) on 16 vCPUs (AMD EPYC), summing to 4.4 min.", "r²SCAN single point with band energies, 2 runs (14 atoms, 54 k-points, bands at 1 k-point): 5 to 7 s each on 4 vCPUs (AMD EPYC).", "HSE06 single point with band energies (14 atoms, 54 k-points, bands at 4 k-points): 9 s on 16 vCPUs (AMD EPYC).", "HSE06 single point, 4 runs (cell with vacuum): from 29 s (28 atoms, 8 k-points) to 78 s (42 atoms, 18 k-points) on 16 vCPUs, summing to 3.6 min.", "Together these used 11 vCPU-hours.", "These runs were for 5 cuts of its faces together."]}}